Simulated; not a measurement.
{"formula": "C6H5Cl2NaO4S", "space_group": "P2_1/c", "property": "refractive index and optical absorption", "method": {"name": "r²SCAN+rVV10 by independent particles, moved to HSE06's gap, without excitons, local fields, phonons or spin–orbit coupling", "program": "dft", "known_error": "In our tests on 54 crystals with direct gaps over 1.2 eV, it missed the refractive index measured below the gap by 3% on average, while Abbe numbers were about a quarter too high, and absorption near the edge was often only half the measured."}, "notes": ["Local fields would lower the index and the absorption most for light polarised perpendicular to its layers. In our tests on four layered semiconductors, that index less the one within the layers was 0.2 to 0.6 too high, so a large birefringence may be half the real one, and a small one many times too small or of the wrong sign.", "Coordinates of k are in the reciprocal axes of the conventional cell.", "The remaining notes are on the crystal's structure and ground state.", "The gap in r²SCAN+rVV10 is typically 20 to 30% too narrow, by our tests."], "structure": {"cell": {"a": 16.934, "b": 5.42, "c": 10.642, "beta": 105.64}, "sites": [["Na", "4e", 0.0805, 0.1006, 0.2156], ["H", "4e", 0.0661, 0.1537, 0.9218], ["H", "4e", 0.0855, 0.5738, 0.3496], ["H", "4e", 0.2603, 0.6681, 0.7503], ["H", "4e", 0.408, 0.1355, 0.1158], ["H", "4e", 0.4781, 0.1091, 0.8074], ["C", "4e", 0.2534, 0.5332, 0.1156], ["C", "4e", 0.2933, 0.6824, 0.2198], ["C", "4e", 0.296, 0.162, 0.5784], ["C", "4e", 0.3739, 0.6306, 0.2869], ["C", "4e", 0.3766, 0.2117, 0.6466], ["C", "4e", 0.4159, 0.0665, 0.7522], ["O", "4e", 0.05, 0.0706, 0.8373], ["O", "4e", 0.1058, 0.1395, 0.5616], ["O", "4e", 0.1258, 0.6996, 0.6058], ["O", "4e", 0.1395, 0.63, 0.9012], ["S", "4e", 0.1472, 0.5872, 0.04], ["Cl", "4e", 0.2518, 0.1516, 0.9469], ["Cl", "4e", 0.4213, 0.6908, 0.9216]], "relaxed_in": "r²SCAN+rVV10", "starting_structure": "a measured one from the Crystallography Open Database"}, "values": {"refractive_index_at_long_wavelengths": 1.72, "electronic_permittivity": 2.95, "refractive_index_at_589_nm": 1.76, "refractive_index_at_589_nm_by_polarisation": {"at 37° from a": 1.64, "along b": 1.74, "at 53° from c": 1.87}, "birefringence_at_long_wavelengths": 0.202, "birefringence_at_589_nm": 0.226, "abbe_number": 26, "onset_of_direct_absorption_at_1_per_μm_eV": 4.79, "onset_above_band_gap_eV": 0.0, "onset_of_direct_absorption_at_10_per_μm_eV": 4.85, "direct_absorption_at_589_nm_per_μm": 0, "efficiency_of_an_ideal_solar_cell_0.5_μm_thick_by_direct_absorption_percent": 0.0}, "ground_state": {"method": "r²SCAN+rVV10", "program": "dft", "energy_above_hull_meV_per_atom": 225, "magnetic_order": "none"}, "notes_on_the_results": {"notes": ["Every transition is moved up by 0.81 eV, which makes the least direct gap 4.79 eV, as in HSE06. That is also its band gap.", "The transition across r²SCAN+rVV10's least direct gap, at the zone-boundary point k = (0, 0.5, 0), is weak: its Kane energy 2|p|²/m is 0.30 eV, as a mean over polarisations. Several states lie at each end, and the Kane energy is summed over those at one end. The first transition at that point whose mean Kane energy is 1 eV or more lies 0.08 eV higher. But absorption is strong just above that gap, so the transition across the least direct gap doesn't describe the edge.", "Some polarisation reaches 1 per μm at 4.79 eV, and at 5.01 eV all of them do, a spread of 0.21 eV. The first polarisation lies at 27° from a and the last at 43° from c, 89° apart.", "Up to 12 eV, the mean ε₂, smoothed by 0.1 eV, has 6 peaks, of which the lowest in energy and the most prominent are 5.0 at 5.3 eV, 3.8 at 6.0 eV, 3.2 at 11.0 eV and 3.5 at 11.4 eV.", "The onsets share the error of HSE06's gap. In our tests on crystals other than halides to which it gave 4 to 6 eV, HSE06 missed 14 measured band gaps by 0.4 eV on average, nearly always too narrow, and 28 edges of absorption by as much, either way."]}, "run_times": {"this_property": ["HSE06 single point with band energies (76 atoms, 8 k-points, bands at 5 k-points): 63 s on 32 vCPUs (AMD EPYC).", "r²SCAN+rVV10 single point with independent-particle optics (76 atoms, 18 k-points, 373 bands, k·p interpolation between the k-points): 78 s on 16 vCPUs (AMD EPYC).", "r²SCAN+rVV10 single point with independent-particle optics (76 atoms, 18 k-points, 1 k-point for the optics, 124 empty bands): 65 s on 16 vCPUs (AMD EPYC).", "Together these used 72 vCPU-minutes."]}}